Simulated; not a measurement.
{"material": "amorphous Sb₃₀P₈Te₆₂", "nominal_atomic_percent": {"P": 8.0, "Sb": 30.0, "Te": 62.0}, "how_its_cells_were_made": "A learned potential (a NEP) cooled 6 melts of about 100 atoms (starting temperature 1200 K) at 0.7 to 6.3 K/ps, under 0.3 GPa, and another, PET-MAD, annealed them. VASP, in r²SCAN+rVV10 without spin, then relaxed each glass's atoms and volume at 0 K. The melts were cooled under a load, which was chosen to bring six trial glasses near their measured densities. So fast a quench leaves more disorder than a real glass has, and the composition may really crystallise or unmix.", "remarks": ["Some of these results are doubtful; see the notes after them."], "cells": 5, "density": {"method": "The volume that VASP's r²SCAN+rVV10 gave after the learned potential's quench.", "known_error": "It was about 4% under the measured density in 32 chalcogenide glasses and films.", "g_per_cm3": 5.71}, "thermal_conductivity": {"method": "Calculated by the harmonic theory of Allen and Feldman, in r²SCAN+rVV10 without spin, by our plane-wave PAW DFT code. That relaxed each cell's atoms again at its volume, to 0.003 eV/Å, and found its force constants by perturbation theory, at 300 eV and Γ. They were interpolated to 4×4×4 wavevectors. The long-ranged forces of the Born charges are left out in every cell, where the filled and empty levels at that k-point, which may be a defect's, lie within 0.5 eV, and the levels there are smeared by 0.05 eV. A mode's diffusivity sums its couplings to the others by the heat flux, and we gave that sum's delta function a Gaussian's standard deviation of 0.27 to 0.28 meV, which is four spacings of the lower half of the modes. The modes have Bose–Einstein statistics, and the structure is frozen at every temperature. Anharmonicity, the long free paths of sound waves, any electrons' heat and a film's interfaces are left out.", "known_error": "It usually reads low, and it failed its check on changes. For about 35 chalcogenide glasses and films at room temperature, it gave a median of about 0.75 of the measured value, and 0.6 to 1.15 for eight in ten. Most bulk selenides read about 0.7, as did Ge₂Sb₂Te₅, the best-measured film, while one laboratory's films and two Te-rich glasses mostly read high. It followed the changes among bulk Ge–Ga–Se glasses, but among like tellurides it did worse than assuming none. Other temperatures are unchecked, and many such glasses soften or crystallise below 600 K.", "numerical_tests": "In tests on about ten chalcogenide cells, another k-point moved the value at 300 K by up to 4%, and the recommended 500 eV by about 1% at most. Leaving out the Born charges' forces lowered it by 2 to 6%. VASP's force constants, with our own sum, gave 7% more in one cell. Twice the atoms moved GeSe₂'s by −1 ± 3%.", "cautions": ["Some of these results are doubtful; see the notes after them."], "at_300_k_w_per_m_k": 0.159, "its_standard_error_over_the_cells": 0.005, "by_cell_at_300_k_w_per_m_k": {"1": 0.176, "2": 0.155, "3": 0.159, "4": 0.164, "5": 0.144}, "thermal_diffusivity_at_300_k_mm2_per_s": 0.136, "by_temperature_w_per_m_k": {"100 K": 0.149, "150 K": 0.155, "200 K": 0.158, "250 K": 0.159, "300 K": 0.159, "400 K": 0.16, "500 K": 0.16, "600 K": 0.16}, "notes_on_the_results": {"cautions": ["In cells 1, 2 and 3, some interpolated modes away from Γ are imaginary, and are left out."]}}, "minimum_thermal_conductivity": {"method": "Cahill and Pohl's formula, for comparison, with the speeds of sound from Voigt's averages of VASP's r²SCAN+rVV10 elastic constants. For those a learned potential proposed how the ions follow a strain.", "known_error": "It reads high. For about 35 chalcogenides, the value at 300 K was a median 1.3 times the measured one, and 1.1 to 2.1 for eight in ten. Such cells' Young's moduli average about 14% under the measured ones, so the speeds are probably a little low.", "longitudinal_and_transverse_speeds_km_per_s": [2.3, 1.21], "at_300_k_w_per_m_k": 0.25, "at_high_temperature_w_per_m_k": 0.25}, "thermodynamics": {"method": "Our harmonic sums over the same r²SCAN+rVV10 modes of our DFT code, at constant volume.", "known_error": "They weren't checked against measurements. They leave out anharmonicity, expansion, the glass transition and the configurational entropy.", "heat_capacity_j_per_g_k": {"100 K": 0.173, "150 K": 0.191, "200 K": 0.199, "250 K": 0.203, "300 K": 0.205, "400 K": 0.208, "500 K": 0.209, "600 K": 0.21}, "vibrational_entropy_at_300_k_j_per_k_and_mole_of_atoms": 49.1, "zero_point_energy_mev_per_atom": 18.9}, "vibrations": {"method": "Our sums over the same harmonic r²SCAN+rVV10 modes and Allen–Feldman diffusivities of our DFT code, with the cells pooled. A participation ratio is 1 where all atoms share a mode's energy equally.", "known_error": "They weren't checked against measurements. In four cells of various glasses, VASP's wavenumbers agreed within about 5 cm⁻¹ (root mean square). So small a cell describes the lowest band poorly, and overstates a localised mode's participation ratio.", "columns": ["per cent of the modes", "their mean diffusivity in mm²/s", "per cent of the conductivity at 300 K", "their mean participation ratio at Γ"], "by_wavenumber_per_cm": {"0 to 50": [24.8, 0.283, 53.0, 0.47], "50 to 100": [33.1, 0.133, 33.1, 0.4], "100 to 150": [22.8, 0.063, 10.5, 0.25], "150 to 200": [13.1, 0.035, 3.3, 0.2], "200 to 250": [0.9, 0.0, 0.0, 0.03], "250 to 300": [2.4, 0.002, 0.0, 0.03], "300 to 350": [1.0, 0.0, 0.0, 0.03], "350 to 400": [0.9, 0.0, 0.0, 0.04], "400 to 450": [1.0, 0.0, 0.0, 0.03]}}, "notes_on_the_results": {"remarks": ["3 of the 6 melts showed Bragg peaks at first, and ended amorphous only when cooled again, faster.", "1 of the 6 melts ended with crystallites or stacked layers, and is left out."]}, "run_times": ["r²SCAN+rVV10 relaxation, perturbation theory and Allen–Feldman sums in our DFT code, 5 runs (100 atoms): 2,739 to 4,638 s each on 16 vCPUs (AMD EPYC)."]}